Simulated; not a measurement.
{"formula": "Sn2IF3", "space_group": "Cmcm", "property": "Seebeck coefficient against doping and temperature", "of": {"carriers": "electrons"}, "method": {"name": "Boltzmann equation at a constant relaxation time, on HSE06's bands with spin–orbit coupling, as our own script fitted them to its levels and r²SCAN's", "program": "The DFT code and BoltzTraP2 26.3.1", "known_error": "In our only tests with gaps over 1 eV in r²SCAN, on three oxides and TiCoSb, whose gaps reach 2.2 eV, it fell short of all 14 measured coefficients, typically by a third. Our checks add no k-points between the lines that a note describes, so a value can occasionally be off by several times what they show, above all where many bands cross near an edge, as in a supercell."}, "notes": ["Each mass is that of one parabolic band with as many electrons and the same conductivity or Seebeck coefficient.", "The values without an axis are for grains of all orientations side by side.", "While one sign of carrier conducts, the coefficient depends on how the relaxation time changes with energy, and not on its length. The second set of values has scattering in proportion to the density of states, which in doped crystals missed measurements by more, nearly always falling short, and sometimes had the wrong sign.", "Doping only moves the Fermi level in the static crystal's bands, which is crude at 10²¹ per cm³. Phonon drag and polarons are left out, and whether the crystal can be so doped or so heated isn't calculated.", "The remaining notes are on the crystal's structure and ground state.", "The gap of a halide in r²SCAN is typically 25 to 35% too narrow, by our tests.", "With spin–orbit coupling a gap in r²SCAN is usually too narrow, so it needn't be nearer the real one than the gap without."], "structure": {"cell": {"a": 4.311, "b": 14.168, "c": 9.055}, "sites": [["Sn", "8f", 0, 0.1416, 0.0382], ["I", "4c", 0, 0.4987, 0.25], ["F", "4c", 0, 0.2077, 0.25], ["F", "8f", 0, 0.2902, 0.5399]], "relaxed_in": "r²SCAN", "starting_structure": "a calculated one from the Materials Project"}, "values": {"net_doping_per_cm3": [1e+18, 1e+19, 1e+20, 1e+21], "seebeck_coefficient_microvolt_per_K": {"300 K": [-505, -319, -174, -64], "600 K": [-656, -459, -272, -113], "900 K": [-720, -522, -327, -148]}, "seebeck_coefficient_with_scattering_by_density_of_states_microvolt_per_K": {"300 K": [-371, -181, -54, -31], "600 K": [-518, -322, -152, -60], "900 K": [-606, -409, -223, -88]}, "seebeck_coefficient_by_axis_microvolt_per_K": {"a": {"300 K": [-503, -316, -172, -61], "600 K": [-651, -454, -266, -108], "900 K": [-714, -516, -321, -142]}, "b": {"300 K": [-506, -322, -199, -83], "600 K": [-695, -498, -312, -138], "900 K": [-757, -559, -363, -173]}, "c": {"300 K": [-507, -320, -172, -59], "600 K": [-650, -453, -265, -107], "900 K": [-712, -514, -320, -142]}}, "conductivity_over_relaxation_time_1e18_per_ohm_m_s": {"300 K": [0.054, 0.53, 4.7, 40], "600 K": [0.044, 0.44, 4.3, 37], "900 K": [0.039, 0.39, 3.8, 35]}, "conductivity_over_relaxation_time_by_axis_1e18_per_ohm_m_s": {"a": {"300 K": [0.076, 0.74, 6.5, 52], "600 K": [0.06, 0.6, 5.7, 48], "900 K": [0.052, 0.51, 5.0, 44]}, "b": {"300 K": [0.017, 0.16, 1.4, 19], "600 K": [0.017, 0.17, 1.7, 19], "900 K": [0.018, 0.18, 1.8, 19]}, "c": {"300 K": [0.07, 0.69, 6.2, 48], "600 K": [0.056, 0.56, 5.4, 45], "900 K": [0.048, 0.48, 4.7, 41]}}, "fermi_level_above_the_conduction_band_bottom_eV": {"300 K": [-0.07, -0.01, 0.07, 0.22], "600 K": [-0.23, -0.11, 0.02, 0.2], "900 K": [-0.42, -0.24, -0.06, 0.17]}, "conductivity_mass_in_electron_masses": {"300 K": [0.52, 0.53, 0.6, 0.71], "600 K": [0.64, 0.64, 0.66, 0.75], "900 K": [0.72, 0.72, 0.73, 0.82]}, "seebeck_mass_in_electron_masses": {"300 K": [1.1, 1.2, 1.6, 2.2], "600 K": [1.8, 1.8, 1.9, 2.1], "900 K": [1.9, 1.9, 2.0, 2.0]}, "highest_power_factor_over_relaxation_time_1e10_W_per_m_K2_s": {"300 K": 18, "600 K": 49, "900 K": 76}, "doping_at_that_power_factor_per_cm3": {"300 K": 4e+20, "600 K": 7e+20, "900 K": 9e+20}, "seebeck_coefficient_at_that_power_factor_microvolt_per_K": {"300 K": -98, "600 K": -139, "900 K": -159}, "with_a_coefficient_of_at_least_100_microvolt_per_K": {"highest_power_factor_over_relaxation_time_1e10_W_per_m_K2_s": {"300 K": 18}, "doping_at_that_power_factor_per_cm3": {"300 K": 4e+20}, "seebeck_coefficient_at_that_power_factor_microvolt_per_K": {"300 K": -101}}, "gap_of_these_bands_eV": 3.12}, "ground_state": {"method": "r²SCAN", "program": "dft", "energy_above_hull_meV_per_atom": 0, "magnetic_order": "none"}, "notes_on_the_results": {"notes": ["The bands are r²SCAN's, corrected by a fit to HSE06's own levels at 39 k-points. Near the edges the fit misses a point that is left out of it by about 4 meV, on average.", "The bands have a gap of 3.12 eV, against a gap of 2.69 eV in r²SCAN with spin–orbit coupling.", "Within 0.3 eV of their bottom, the conduction bands have minima at Γ (one valley), at a point near k = (0.5, 0, 0) (2 valleys, 0.06 eV higher), at Γ (one valley, 0.07 eV higher), at a point near k = (0.29, 0, 0.42) (2 valleys, 0.12 eV higher) and further off at other points. Here k is in the reciprocal axes of the conventional cell. Valleys with a barrier of under 15 meV between them count as one. Where two bands cross, the interpolation can make the crossing look like a valley.", "The sums count the calculated bands' states within 1.2 eV of the band edges, with BoltzTraP2's limit on the Fermi function's argument (fd._FD_XMAX) set to 60. For the second set, our script finds the mean squared velocity at each energy in bins of 0.005 meV, on up to eight randomly shifted k-meshes.", "BoltzTraP2 interpolated the bands from 774 k-points that symmetry leaves distinct, and misses further points near the edges by about 1 meV. The crystal's lattice planes lie up to 9.1 Å apart, so each k-point near a band edge was put on a line of 12 across the zone, at right angles to those planes. As a check, the sums were repeated with lines of half as many, and with a Fourier series that is smoother from one line to the next, each time with other random shifts. That changes the given tables of Seebeck coefficients and conductivities by 5% or less, with a coefficient's size taken as at least 86 μV/K and at most 500.", "The highest power factor is sought among the dopings of 10¹⁷ to 10²¹ per cm³ that give the coefficient the carriers' own sign, and leave the Fermi level within 0.5 eV of the gap. At 300 K its coefficient is under 100 μV/K in size, so the carriers' own conduction of heat would leave a poor thermoelectric."]}, "run_times": {"this_property": ["r²SCAN+SOC single point with band energies, 7 runs (12 atoms, 48 k-points): from 9 s (bands at 4 k-points) to 31 s (bands at 79 k-points) on 16 vCPUs (AMD EPYC), summing to 2.6 min.", "Gaussian-process model of a hybrid's correction to the bands, 3 runs: 2 s each on 4 vCPUs (AMD EPYC), summing to 6 s.", "HSE06+SOC single point with band energies, 2 runs (12 atoms, 20 k-points, light settings): 2.1 min (bands at 12 k-points) and 2.1 min (bands at 18 k-points) on 16 vCPUs (AMD EPYC).", "r²SCAN+SOC single point with band energies, 5 runs (12 atoms, 48 k-points, bands at 104 k-points): 43 s to 1.8 min each on 16 vCPUs (Intel Xeon), summing to 5.1 min.", "BoltzTraP2, band interpolation and Boltzmann transport, 3 runs (12 atoms, 8 bands): from 7 s (580 irreducible k-points) to 12 s (774 irreducible k-points) on 4 vCPUs (AMD EPYC), summing to 30 s.", "BoltzTraP2, band interpolation and search for valleys (12 atoms, 8 bands, 260 irreducible k-points): 3 s on 4 vCPUs (AMD EPYC).", "Together these used 3.2 vCPU-hours."]}}